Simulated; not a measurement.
{"formula": "Ba2TeSe4", "space_group": "P2_1/m", "property": "orbital make-up of the electronic states", "method": {"name": "r²SCAN+rVV10, with Löwdin's projections of the states", "program": "our DFT code", "known_error": "In our tests on 61 crystals, our DFT code and VASP agreed within 0.05 eV on a centre and 1 point on a share nine times in ten, but another choice of orbitals often changes a share by 10 to 60% of itself, and typically moves a centre by 0.1 eV, or by 0.3 for an early metal's d and 0.7 for a metal's p."}, "notes": ["Our DFT code projects the states on free atoms' orbitals, made orthogonal by Löwdin's method, and our own script averages over energy, so counts and shares are approximate.", "A shell's centre is the mean energy of the middle 80% of its filled states, over all its element's atoms, and its marks are the means around their 10% and 90% points. Its count includes its share of the bonds, so a formally empty shell has one too.", "Energies are from the valence-band top, and states are counted down to −17 eV. A shell may have gaps between its marks, so its centre is a mean and needn't be a level. Weight in a distant band can pull a mark far out, and the centre too.", "The shares of the highest filled and the lowest empty state are means over any states that are degenerate with them. Those within 0.3 eV can differ, since a flatter band nearby can outweigh that state.", "The rest of the states lies in shells that aren't named, such as most elements' outer s, or in no orbital, as between the atoms. Most metals' empty p shells aren't projected on, so their neighbours' counts and shares take in part of that weight.", "The empty d shell of Ba is projected on for the shares, and not for the counts.", "The d shell of Ba is wide enough to take in part of the neighbours' states, so its weight in the filled states can be too high.", "These states are calculated without spin–orbit coupling, which would split Ba 5p, Se 4p and Te 5p.", "The remaining notes are on the crystal's structure and ground state.", "Without spin–orbit coupling, a narrow gap in r²SCAN+rVV10 of a compound of Sb, Te, Hg or Tl can be too wide as well as too narrow."], "values": {"filled_shells": {"Ba 5p": {"electrons_per_atom": 6.0, "centre_eV": -12.57, "lower_mark_eV": -13.1, "upper_mark_eV": -11.8}, "Te 5s": {"electrons_per_atom": 1.8, "centre_eV": -12.07, "lower_mark_eV": -14.7, "upper_mark_eV": -6.8}, "Te 5p": {"electrons_per_atom": 3.5, "centre_eV": null, "lower_mark_eV": null, "upper_mark_eV": -2.4}, "Se 4p": {"electrons_per_atom": 4.9, "centre_eV": -1.72, "lower_mark_eV": -4.6, "upper_mark_eV": -0.4}}, "shares_within_0.3_eV_of_the_valence_band_top_percent": {"Se 4p": 86, "Ba 5d": 5, "Te 5p": 4, "Te 5s": 2, "the rest": 3}, "shares_within_0.3_eV_of_the_conduction_band_bottom_percent": {"Se 4p": 41, "Te 5p": 27, "Ba 5d": 12, "Te 5s": 8, "the rest": 11}, "shares_of_the_highest_filled_state_percent": {"Se 4p": 87, "Te 5p": 5, "Te 5s": 4, "Ba 5d": 1, "the rest": 3}, "shares_of_the_lowest_empty_state_percent": {"Se 4p": 40, "Te 5p": 26, "Te 5s": 11, "Ba 5d": 10, "the rest": 13}}, "structure": {"cell": {"a": 7.356, "b": 6.935, "c": 9.212, "beta": 108.15}, "sites": [["Ba", "2e", 0.0966, 0.25, 0.4106], ["Ba", "2e", 0.7199, 0.25, 0.9411], ["Te", "2e", 0.5362, 0.25, 0.3451], ["Se", "2e", 0.198, 0.25, 0.082], ["Se", "2e", 0.8143, 0.25, 0.6204], ["Se", "4f", 0.3066, 0.0175, 0.755]], "relaxed_in": "r²SCAN+rVV10", "starting_structure": "a calculated one from the Alexandria database"}, "ground_state": {"method": "r²SCAN+rVV10", "program": "our DFT code", "energy_above_hull_meV_per_atom": 61, "magnetic_order": "none"}, "notes_on_the_results": {"notes": ["Part of Te 5p lies far down, among the s bands, which pull its lower mark down to −10.5 eV, and can pull its centre too, which comes out at −4.67 eV, so neither is given as a value.", "The highest energy at which Ba 5p holds most of the states is −11.95 eV, with no empty range between that and the next filled states."]}, "run_times": {"this_property": ["Our DFT code, r²SCAN+rVV10 single point with density of states, 2 runs (14 atoms, 48 k-points, 448-point k-mesh for the density of states): 51 to 61 s each on 16 vCPUs (AMD EPYC).", "Of these, the runs added for the analysis of the shells (methods run: r²SCAN+rVV10) used 16 vCPU-minutes.", "Of these, the runs added for the analysis of the band edges (methods run: r²SCAN+rVV10) used 14 vCPU-minutes.", "A calculation may also rest on runs that weren't added for it."]}}